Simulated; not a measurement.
{"step": "Al(iPr-amd)(CH3)2* → Al(iPr-amd)(CH3)* + CH3*", "abbreviations": {"iPr-amd": "N,N'-diisopropylacetamidinate, C8H17N2"}, "face": "NiAl(100)", "about": "Part of a network of reactions for the thermal atomic layer deposition of NiAl on itself. The slab was cut from the crystal at rev-vdW-DF2's lattice (a = 2.881 Å), and is 8.6 Å thick, with its lowest 57% of atoms held and Al outermost. In rev-vdW-DF2 its surface energy is 26% above that of the lowest face that was tried, (110), at chemical potentials midway between those of the film's equilibria with its two neighbouring solids. In rev-vdW-DF2's tests of this slab with Cl, CO and an adatom, a finer k-mesh than the energies' moved an energy of adsorption by up to 0.02 eV (1.4%), a wider cell (where the site was the same) by 0.007 eV (0.4%), and more held layers by 0.03 eV (1.9%), where the percentages are of those energies' mean size.", "method": "Plane-wave PAW DFT in our DFT code. rev-vdW-DF2 made the structures and vibrations, from starts that learned potentials proposed, and r²SCAN+rVV10, optB88-vdW and RPBE are single points on those structures. optB88-vdW is close kin to rev-vdW-DF2, so their agreement shows little, and RPBE has no dispersion, so it binds large fragments too weakly. A star marks what is adsorbed. Each fragment is alone in its cell on a clean face, where a film that grows is crowded and rough. Energies are electronic, with no zero-point energy unless they say so. The slab is Al72Ni54, with its lowest 72 atoms held, in a cell of 1.49 nm² by 27.5 Å, with a dipole correction. Its k-mesh is 2×2 shifted for structures and 3×3 shifted for energies, which are extrapolated from a Gaussian smearing of 0.2 eV. Each energy had a search for lower electronic states. rev-vdW-DF2's also tested for a magnet, and the other methods have spin only where it found one. Wavenumbers are with the slab held still, so by the reduced mass the stretch of a bond to one of its atoms is too low, by up to about half where that atom is much the lighter. Reactants and products are each at their lowest found, and apart, from runs that aren't among those timed here. Free molecules and solids were relaxed in rev-vdW-DF2 too, in cells and meshes of their own, and each method has one cutoff for them and the slab. Atoms count as bonded within 1.22 times the sum of their covalent radii plus 0.1 Å, and hollows of different stacking aren't told apart.", "search": "The learned potential PET-MAD began 18 scans and 40 guesses with the bonds half made, and refined the lowest, which it also tried at 24 other places. Another learned potential climbed from 32 copies of the lowest tops. A second search began from a low pose of Al(iPr-amd)(CH3)2* that DFT had relaxed. DFT tried 3 of the lowest paths, and a lower one may exist. Moves between sites and conformers are taken to be faster than the step. One calculator jumped between all these structures, which is the likely cause of any warning on its trajectory's energy.", "known_errors": ["Against 15 barriers of small molecules on Ru, Rh, Ir and NiAl, derived from measurements (three are those of functionals that match molecular beams, one of them RPBE), the mean absolute error was 0.41 eV (46% of the mean size) in rev-vdW-DF2, 0.50 (55%) in r²SCAN+rVV10, 0.35 (39%) in optB88-vdW and 0.16 (18%) in RPBE. On average rev-vdW-DF2 put the 7 from the gas 0.56 eV (77%) too low, the 5 splittings on the surface 0.29 eV (31%) too low and the 3 recombinations 0.28 eV (22%) too high. In rev-vdW-DF2, 29 differences between them of over 0.2 eV (0.87 on average) were 58% off, and 86% had the right sign. So rev-vdW-DF2 missed our pass mark (0.2 eV and 25%, with differences under 50% off and 85% right in sign). RPBE met it. Trends between faces are barely tested. No measured case had a halogen, a precursor or a large ligand, or was on Mo or a silicide.", "In all 26 whole reactions that were checked against tabulated enthalpies (of metal halides, carbonyls and RuO₄), all four methods put the way from the gaseous precursor to the film too far uphill, by a mean 1.6 to 1.9 eV a molecule (47% to 57% of the mean size). Their spread doesn't show this error, and how it's shared among the steps is unknown.", "A random 162 steps were searched again on PET-MAD alone, about three times as hard and from another seed. In rev-vdW-DF2 its top was over 0.1 eV lower (about 14% of a typical barrier) in 24, and that much higher in 11. Only 10 of the lower ones were converged saddles that lead to the products, and those were at most 0.5 eV lower.", "As a test of the program alone, VASP made r²SCAN+rVV10 single points on the same structures for 1099 steps of smaller fragments without spin. Its barriers differed from our DFT code's by a mean 0.004 eV (0.6% of their mean size), and by at most 0.03."], "outcome": "The top is a saddle that was converged on DFT's forces, with a negative curvature along its mode. DFT relaxations from its two sides gave the structures before and after it. Those could stop at 0.05 eV/Å, so either may be a shelf and no true minimum.", "top_above_the_reactants_eV": {"rev-vdW-DF2": 0.45, "r²SCAN+rVV10": 0.51, "optB88-vdW": 0.45, "RPBE": 0.42, "range": "0.09 eV, 20% of their mean size (0.06 eV without RPBE)"}, "top_above_the_free_molecule_eV": {"rev-vdW-DF2": -1.8, "r²SCAN+rVV10": -2.02, "optB88-vdW": -1.89, "RPBE": 0.74, "range": "2.76 eV, 171% of their mean size (0.22 eV without RPBE)", "signs": "differ, but only by RPBE's"}, "reaction_energy_eV": {"rev-vdW-DF2": -0.8, "r²SCAN+rVV10": -0.77, "optB88-vdW": -0.89, "RPBE": -1.03, "range": "0.26 eV, 30% of their mean size (0.12 eV without RPBE)", "signs": "agree"}, "rates": {"about": "By transition-state theory, at kT/h over the highest in free energy of the top and the two sides, with no tunnelling, diffusion or count of equivalent paths. Where two fragments meet, a constant is per site, and is to be multiplied by both coverages. The adsorbate's atoms vibrate harmonically on a rigid slab, with imaginary modes and those under 50 cm⁻¹ raised to that, which understates the entropy of what is loosely bound.", "°C": [200, 300, 400], "forward": {"rev-vdW-DF2_zero_point_change_to_the_top_eV": -0.05, "rev-vdW-DF2_prefactor_over_the_top_at_300_°C_per_s": "7.9e+12", "log10_rate_constant_per_s": {"rev-vdW-DF2": [8.6, 9.4, 9.9], "r²SCAN+rVV10": [8.0, 8.9, 9.5], "optB88-vdW": [8.6, 9.3, 9.9], "RPBE": [8.9, 9.7, 10.2], "range": [0.9, 0.8, 0.7], "range_without_RPBE": [0.6, 0.5, 0.4]}}, "backward": {"rev-vdW-DF2_zero_point_change_to_the_top_eV": -0.04, "rev-vdW-DF2_prefactor_over_the_top_at_300_°C_per_s": "7.1e+11", "log10_rate_constant_per_s": {"rev-vdW-DF2": [-1.1, 1.2, 2.8], "r²SCAN+rVV10": [-1.4, 1.0, 2.6], "optB88-vdW": [-2.1, 0.3, 2.1], "RPBE": [-3.2, -0.6, 1.3], "range": [2.1, 1.8, 1.5], "range_without_RPBE": [1.0, 0.9, 0.7]}}, "from_the_gas": {"about": "Of an ideal gas that is trapped at every collision, and then either leaves or takes this step, on 15 sites a nm².", "collisions_per_site_and_s_at_10_Pa": [5700.0, 5200.0, 4800.0], "log10_chance_per_collision": {"rev-vdW-DF2": [0.0, 0.0, 0.0], "r²SCAN+rVV10": [0.0, 0.0, 0.0], "optB88-vdW": [0.0, 0.0, 0.0], "RPBE": [-16.6, -15.3, -14.3], "range": [16.6, 15.3, 14.3], "range_without_RPBE": [0.0, 0.0, 0.0]}}}, "in_rev-vdW-DF2": {"apart": {"Al(iPr-amd)(CH3)2*": "Al to 2 Al; C to 1 Al (×2); N to 2 Al; N to 1 Al", "Al(iPr-amd)(CH3)*": "Al to 3 Al; C to 1 Al; N to 1 Al (×2)", "CH3*": "C to 1 Al"}, "along_the_path": {"before": {"eV_against_the_top_on_the_structures_mesh": -0.43, "parting_Al1–C6_Å": 2.18, "bonded": "Al to 2 Al; C to 1 Al (×2); N to 2 Al; N to 1 Al"}, "top": {"eV_against_the_top_on_the_structures_mesh": 0.0, "parting_Al1–C6_Å": 3.0, "bonded": "Al to 4 Al; C to 1 Al (×2); N to 2 Al; N to 1 Al"}, "after": {"eV_against_the_top_on_the_structures_mesh": -1.1, "parting_Al1–C6_Å": 4.03, "bonded": "Al to 3 Al; C to 1 Al (×2); N to 2 Al; N to 1 Al"}}, "at_the_top": {"bonds_to_the_slab_Å": {"Al1–Al(s)": [2.6, 2.95, 3.11, 3.13], "C6–Al(s)": [2.12], "C14–Al(s)": [2.15], "N15–Al(s)": [2.02, 2.12], "N26–Al(s)": [2.07]}, "own_bonds_Å": {"Al1–C2": 1.99, "C10–C14": 1.54, "C14–N15": 1.53, "N15–C16": 1.52, "C16–C18": 1.53, "C16–C22": 1.53, "Al1–N26": 2.0, "C14–N26": 1.52, "N26–C27": 1.52, "C27–C29": 1.53, "C27–C33": 1.54}, "bader_charge_e": -3.0, "bader_charges_e": {"Al1": 1.09, "C2": -0.7, "C6": -0.73, "C10": -0.0, "C14": -0.05, "N15": -1.42, "C16": 0.3, "C18": -0.01, "C22": 0.0, "N26": -1.47, "C27": 0.3, "C29": -0.0, "C33": 0.02}, "work_function_eV": {"clean": 4.24, "with_it": 3.41}, "largest_move_of_a_slab_atom_Å": 0.27, "wavenumbers_cm-1": "82i 64 76 82 93 110 117 132 134 152 164 171 175 199 203 211 222 223 239 248 253 259 264 271 305 336 357 372 398 417 437 447 506 556 569 590 614 620 633 661 674 721 762 825 831 884 895 902 905 917 919 1015 1040 1043 1089 1093 1108 1113 1140 1152 1174 1214 1288 1293 1313 1321 1334 1338 1347 1357 1364 1374 1385 1399 1404 1407 1412 1414 1421 1425 1427 1432 1436 1450 1461 2620 2887 2890 2892 2908 2913 2914 2920 2943 2955 2960 2967 2973 2976 2983 2995 3002 3007 3009 3015 3037 3059 3073", "structure_Å": "Al1 0.00 0.00 2.16; C2 -0.35 0.64 4.01; H3 -1.16 0.12 4.54; H4 0.56 0.58 4.64; H5 -0.63 1.70 3.94; C6 -2.97 0.27 1.90; H7 -2.40 0.97 2.53; H8 -3.99 0.75 1.82; H9 -3.23 -0.63 2.49; C10 2.86 -0.79 2.80; H11 2.33 0.18 2.91; H12 2.97 -1.20 3.82; H13 3.86 -0.53 2.43; C14 2.15 -1.68 1.77; N15 2.92 -2.98 1.53; C16 3.45 -3.60 2.82; H17 2.88 -3.13 3.63; C18 3.18 -5.10 2.95; H19 3.87 -5.70 2.33; H20 2.15 -5.38 2.67; H21 3.34 -5.42 3.99; C22 4.93 -3.31 3.09; H23 5.19 -3.61 4.11; H24 5.57 -3.89 2.40; H25 5.18 -2.25 2.96; N26 0.67 -1.88 2.03; C27 0.24 -2.86 3.11; H28 0.66 -3.84 2.82; C29 -1.29 -2.98 3.11; H30 -1.76 -2.05 3.47; H31 -1.60 -3.79 3.78; H32 -1.70 -3.20 2.11; C33 0.65 -2.55 4.56; H34 0.35 -3.40 5.18; H35 0.12 -1.66 4.94; H36 1.72 -2.39 4.72; Al(s) -2.07 -0.39 0.09; Al(s) 2.13 -0.52 -0.05; Al(s) 0.04 -2.38 0.12; Al(s) 0.10 1.53 0.07; Al(s) 4.11 -2.53 -0.03; Al(s) 2.15 -4.31 0.08"}}, "notes": ["Whatever has over nine atoms other than H is in a wider cell than the rest. Each energy is taken against its own cell's clean slab.", "In RPBE the reactant lies above the free molecule at this structure, so that method's rates here mean little.", "No barrier was sought between the gas and its adsorbed state."], "run_times": ["a search for a fragment's poses with the learned potential PET-MAD (162 atoms): 2,439 s on 16 vCPUs (Intel Xeon).", "a search for a step's saddles with the learned potential PET-MAD, 2 runs (162 atoms): 1,818 to 3,542 s each on 16 vCPUs (Intel Xeon).", "rev-vdW-DF2 search for a saddle and its ends in our DFT code, with the learned potential PET-MAD choosing the steps, 2 runs (162 atoms): 1,850 to 3,109 s each on 16 vCPUs (Intel Xeon).", "rev-vdW-DF2 relaxation of a slab in our DFT code (126 atoms): 69 s on 16 vCPUs (Intel Xeon).", "rev-vdW-DF2 single point on a slab in our DFT code, with a search for lower electronic states, 3 runs (126 to 162 atoms): 41 to 921 s each on 16 vCPUs (AMD EPYC, Intel Xeon).", "r²SCAN+rVV10 single point on a slab in our DFT code, with a search for lower electronic states, 2 runs (126 to 162 atoms): 311 to 329 s each on 16 vCPUs (AMD EPYC, Intel Xeon).", "optB88-vdW single point on a slab in our DFT code, with a search for lower electronic states, 2 runs (126 to 162 atoms): 221 to 259 s each on 16 vCPUs (Intel Xeon).", "RPBE single point on a slab in our DFT code, with a search for lower electronic states, 2 runs (126 to 162 atoms): 79 to 196 s each on 16 vCPUs (AMD EPYC, Intel Xeon).", "searches for saddles and their ends with a learned potential, and not DFT (162 atoms): 12 s on one shared H100.", "rev-vdW-DF2 force constants of an adsorbate by finite differences in our DFT code, 6 runs (162 atoms): 1,084 to 3,392 s each on 16 vCPUs (AMD EPYC, Intel Xeon)."]}